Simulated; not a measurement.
{"formula": "NaLuSe2", "space_group": "R-3m", "property": "effective masses", "method": {"name": "r²SCAN+rVV10 without spin–orbit coupling or phonons, as the bare bands' conductivity masses, averaged over each edge's carriers at 300 K", "program": "The DFT code and BoltzTraP2 26.3.1", "known_error": "In our tests against HSE06 with spin–orbit coupling, r²SCAN's mean masses were 8% off for the electrons of 12 semiconductors and 13% off for the holes of nine, which were mostly too light."}, "notes": ["A carrier's mass is the harmonic mean over directions.", "The distance to the next band is the least at one k-point, among the states within 0.1 eV of the edge.", "Spin–orbit coupling splits a degenerate valence top, and can make the holes' density-of-states mass lighter.", "Coordinates of k are in the reciprocal axes of the conventional cell.", "The remaining notes are on the crystal's structure and ground state.", "The gap in r²SCAN+rVV10 is typically 20 to 30% too narrow, by our tests."], "values": {"electron_mass_mₑ": 0.48, "electron_masses_by_direction_mₑ": {"in the ab plane": 0.42, "along c": 0.7}, "electron_density_of_states_mass_mₑ": 1.3, "effective_density_of_conduction_states_at_300_K_per_cm3": 3.8e+19, "conduction_bottom_at": "zone-boundary point k = (0, 0.5, 1)", "distance_to_the_next_conduction_band_eV": 2.36, "hole_mass_mₑ": 0.66, "hole_masses_by_direction_mₑ": {"in the ab plane": 0.47, "along c": 3.4}, "hole_density_of_states_mass_mₑ": 1.4, "effective_density_of_valence_states_at_300_K_per_cm3": 4.1e+19, "valence_top_at": "Γ", "distance_to_the_next_valence_band_eV": 0.0}, "structure": {"cell": {"a": 4.028, "c": 20.588}, "sites": [["Na", "3a", 0, 0, 0], ["Lu", "3b", 0, 0, 0.5], ["Se", "6c", 0, 0, 0.2429]], "relaxed_in": "r²SCAN+rVV10", "starting_structure": "a calculated one, made by putting other elements into a structure from the Materials Project or the Crystallography Open Database and relaxing it with the learned potential PET-OMat"}, "ground_state": {"method": "r²SCAN+rVV10", "program": "dft", "energy_above_hull_meV_per_atom": 0, "magnetic_order": "none"}, "notes_on_the_results": {"notes": ["Two bands meet at the valence top, to within 5 meV."]}, "run_times": {"this_property": ["r²SCAN+rVV10 single point with band energies, 6 runs (4 atoms, 108 k-points): from 5 s (bands at 58 k-points) to 10 s (bands at 320 k-points) on 4 vCPUs (AMD EPYC), summing to 42 s.", "BoltzTraP2, band interpolation and Boltzmann transport (4 atoms, 4 bands, 759 irreducible k-points): 40 s on 4 vCPUs (Intel Xeon).", "Together these used 5.5 vCPU-minutes."]}}